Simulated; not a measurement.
{"formula": "Ag2HgGeTe2S2", "space_group": "C2", "property": "self-trapping of a carrier as a small polaron", "of": {"carrier": "electron"}, "method": {"name": "r²SCAN+rVV10 supercell at one k-point, searched from several distortions in PBEsol, with the carrier's self-interaction avoided by taking its energy from an orbital of the distorted, neutral cell and its forces from a run with a twentieth of it", "program": "VASP 6.6.1, with our DFT code for the permittivities", "known_error": "In 34 cases in oxides and halides, of which only three were free holes, it agreed with measurement on whether a carrier traps itself."}, "notes": ["A starting distortion around a single atom was calculated for Ge and Hg, and for no other element.", "Only a few of the crystal's bonds and sites were distorted, so a trap elsewhere isn't ruled out.", "The values leave out spin–orbit coupling.", "The remaining notes are on the crystal's structure and ground state.", "r²SCAN+rVV10 puts Cu's and Ag's filled d levels too high, so such a compound's gap is typically 0.6 to 1.1 eV too narrow, and can close.", "With spin–orbit coupling a gap in r²SCAN+rVV10 is usually too narrow, so it needn't be nearer the real one than the gap without."], "values": {"trapping_energy_eV": 0.0}, "structure": {"cell": {"a": 13.286, "b": 5.929, "c": 5.912, "beta": 114.69}, "sites": [["Ag", "4c", 0.245, 0, 0.3191], ["Hg", "2a", 0, 0.4226, 0], ["Ge", "2b", 0, 0.9197, 0.5], ["Te", "4c", 0.139, 0.1829, 0.8427], ["S", "4c", 0.1063, 0.7268, 0.3582]], "relaxed_in": "r²SCAN+rVV10", "starting_structure": "a calculated one from the Open Quantum Materials Database"}, "ground_state": {"method": "r²SCAN+rVV10", "program": "our DFT code", "energy_above_hull_meV_per_atom": 47, "magnetic_order": "none"}, "notes_on_the_results": {"notes": ["The supercell has 48 atoms, and its images lie 11.2 Å apart. In that cell, at one mean-value k-point, away from Γ, VASP relaxed two starting distortions with PBEsol, in which none bound the electron, and then the likeliest of them with r²SCAN+rVV10. In r²SCAN+rVV10, at that k-point, the undistorted cell's lowest empty orbital is 30% on Te, 23% on S, 20% on Hg, 13% on Ge and 13% on Ag, counting only what lies within spheres about the atoms, which would miss much of it if it is s-like.", "No self-trapped electron was found. From the likeliest starting structure it spread too far to count as localised in both functionals, even when the forces that it exerts on the atoms were artificially increased. So the trapping energy is given as 0. A large polaron, wider than the cell, isn't ruled out."]}, "run_times": {"this_property": ["Our DFT code, r²SCAN single point, 2 runs (8 atoms): 6 s (48 k-points) and 11 s (200 k-points) on 4 vCPUs.", "Our DFT code, r²SCAN single point with band energies, 3 runs (8 atoms, 120 k-points): from 11 s (bands at 10 k-points) to 35 s (bands at 179 k-points) on 4 vCPUs (Intel Xeon), summing to 69 s.", "Our DFT code, r²SCAN DFPT permittivity and Born charges with their ground state (8 atoms, 42 k-points): 4.3 min on 4 vCPUs (Intel Xeon 6975P-C).", "Our DFT code, r²SCAN DFPT Γ-point phonons with their ground state (8 atoms, 42 k-points): 33 min on 4 vCPUs (Intel Xeon 6975P-C).", "pydefect, finite-size charge corrections: 4 s on 4 vCPUs (AMD EPYC)."]}}